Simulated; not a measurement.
{"formula": "ScInS2", "space_group": "R-3m", "property": "point defect", "of": {"defect": "Ni on Sc's site"}, "method": {"name": "r²SCAN supercell at one k-point, searched from several starting structures in PBEsol, corrected for its size, and set against HSE06's band edges", "program": "VASP 6.6.1, with our DFT code for the band edges and the permittivity, and pydefect 0.10.1 for the correction", "known_error": "Twenty-nine levels of Ti to Cu, nearly all in tetrahedral semiconductors, were 0.2 eV from measured ones on average, but both in gaps of over 3.5 eV were 0.8 too high; formation energies were 0.5 eV off for Schottky and Frenkel pairs, nearly all in halides, and a like calculation of neutral oxygen vacancies was 0.8 eV off."}, "notes": ["Charges from +1 to −3 were calculated, in a supercell of 48 atoms whose images lie 10.8 Å apart. There, at one mean-value k-point, away from Γ, VASP relaxed 26 defect structures with PBEsol, and then, with r²SCAN, the best at each charge that the defect held. A relaxation stops, often at its first step in the second functional, once it is predicted to gain under 4 meV more in the first or 8 meV in the second, and that gain is counted. One that runs out of steps may have up to 50 meV left. The size correction (after Kumagai and Oba) uses a static permittivity of 44 to 119 by axis.", "Where Ni has a partly filled d or f shell, its levels are less sure, since r²SCAN misplaces such a shell.", "Only the nearest neighbours are listed, so longer bonds may be left out."], "caution": "Some of these results are doubtful; see the notes after them.", "values": {"host_band_gap_eV": 0.83, "stable_charges": [0, -1, -3], "further_charges_may_be_stable": true, "transition_levels": [{"charges": "0/-1", "above_valence_band_eV": null, "below_conduction_band_eV": null}, {"charges": "-1/-3", "above_valence_band_eV": 0.34, "below_conduction_band_eV": 0.49}], "formation_energy_with_fermi_level_at_valence_band_top_eV": {"0": null, "-1": 2.04, "-2": 2.46, "-3": 2.72}, "formation_energy_with_fermi_level_in_mid_gap_eV": 1.47, "growth_for_these_energies": {"favours_the_defect": "most", "chemical_potentials_from_elements_at_0_K_eV": {"Ni": -0.61, "Sc": -3.37}, "in_equilibrium_with": ["the phases into which the crystal would decompose, in its place", "elemental In", "solid Sc₂S₃ from the Materials Project", "solid InS (structure by analogy)", "solid Ni₃In₇ from the Materials Project"]}, "unpaired_electrons": {"-1": 2, "-3": 0}}, "structure": {"cell": {"a": 3.753, "c": 22.289}, "sites": [["Sc", "3a", 0, 0, 0], ["In", "3b", 0, 0, 0.5], ["S", "6c", 0, 0, 0.2691]], "relaxed_in": "r²SCAN", "starting_structure": "a calculated one from the Alexandria database"}, "ground_state": {"method": "r²SCAN", "program": "our DFT code", "energy_above_hull_meV_per_atom": 49, "magnetic_order": "none"}, "notes_on_the_results": {"notes": ["Aligned by the mean electrostatic potential, HSE06's valence-band top lies 0.18 eV below r²SCAN's, and its conduction-band bottom 0.04 eV above r²SCAN's, whose gap is 0.62 eV with the supercell's settings. Unless it is said below, a deep level stays put while those edges move, so its depth changes by that edge's shift.", "The level (0/−1) isn't given: a further hole may well be held like the one before it, but this method can't show how deeply. The level (−1/−3) takes more than one electron at once, but there the charge −2 lies 0.08 eV higher, so near that a negative U isn't shown. It isn't known whether the defect can turn positive.", "At a charge of −1, with two unpaired electrons and 78% of the atoms' spin on one Ni, it has 6 S at 2.46 to 2.69 Å, where Sc had 6 S at 2.60 Å. At a charge of −3, it has 3 S at 2.20 to 2.24 Å, where Sc had 6 S at 2.60 Å (of which 3 S are now 3.91 to 4.08 Å away), and lies 1.6 Å off the site.", "These energies put the crystal 49 meV per atom above its competing phases of other formulas, so it is taken as level with them, which narrows the chemical potentials' range or fixes them.", "At a charge of −2 the defect can capture a hole from the valence-band top, which frees 0.42 eV. Its luminescence isn't settled, since with the atoms held the charge of −1 didn't stay on the defect, so these numbers are only for information. The atoms then rearrange, by 16.3 amu^½ Å in mass-weighted distance, and give 0.83 eV to phonons, which is more than that, so it gives off no light. Of that relaxation, 0.07 eV is the correction for the cell's size, mostly for the ions' polarisation beyond it. The motion and its forces are only those within the cell. An atom moves by 1.5 Å or more, so that distance is too long if a like site lies nearer. By the forces that set off that motion, the phonons' mean energy is 4 meV, and so the Huang–Rhys factor is 224. The two states' parabolas cross 0.05 eV up, which is the classical barrier to capture without light. Any error in HSE06's gap passes into these energies. This capture is at the level (−1/−2), 0.42 eV above the valence-band top and 0.42 eV below the conduction-band bottom. That isn't among the levels above, since the state at a charge of −2 misses being stable by 0.08 eV where it comes nearest. In that state, with one unpaired electron and 86% of the atoms' spin on one Ni, it has 3 S at 2.23 to 2.27 Å, where Sc had 6 S at 2.60 Å (of which 3 S are now 3.70 to 4.08 Å away), and lies 1.6 Å off the site.", "These further numbers aren't settled. By r²SCAN's own states, at +1, 0, −1, −2 and −3, (0/−1) lies 0.41 eV inside the valence band.", "These numbers aren't settled, and are only for information. With the Fermi level at the valence-band top, the formation energy came out at 2.04 eV or less at a charge of 0. A bound isn't a run's energy, but that of the next charge with a weakly bound carrier added.", "With the Fermi level at the valence-band top, the formation energy is 3.08 eV at a charge of +1. By these runs that charge is never stable, and in a larger cell the defect may not keep it.", "The remaining notes are on the crystal's structure and ground state.", "Another structure of this formula, one built by analogy with a form of TlScS₂, in space group P6_3/mmc, lies 7 meV per atom below the crystal.", "At its size, the gap in r²SCAN is typically 20 to 40% too narrow, by our tests, and can be under half the real one."]}, "run_times": {"this_property": ["Our DFT code, r²SCAN single point, 2 runs (4 atoms): 4 s (100 k-points) and 4 s (400 k-points) on 4 vCPUs (Intel Xeon).", "Our DFT code, HSE06 single point with band energies (4 atoms, 196 k-points, bands at 2 k-points): 23 s on 16 vCPUs (Intel Xeon).", "Our DFT code, r²SCAN single point with band energies (4 atoms, 256 k-points, bands at 4 k-points): 4 s on 4 vCPUs (Intel Xeon).", "Our DFT code, r²SCAN DFPT Γ-point phonons, permittivity and Born charges with their ground state (4 atoms, 196 k-points, further k-points of its own for the field's response): 45 s on 4 vCPUs (Intel Xeon).", "Our DFT code, r²SCAN DFPT Γ-point phonons with their ground state (4 atoms, 722 k-points): 26 s on 16 vCPUs (Intel Xeon).", "pydefect, finite-size charge corrections, 33 runs: 2 to 3 s each on 4 vCPUs, summing to 79 s.", "Its runs, timed or not, include those on the perfect crystal, and any on an element, but not those behind its hull of competing phases."]}}